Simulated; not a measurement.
{"what": "Decomposition of MoI4 in the gas", "formula": "MoI4", "about": "The first step by which one uncharged molecule falls into two, in the gas, which competes with atomic layer deposition. Routes of several steps, chains of radicals, reactions between molecules and those on surfaces weren't searched, and any of them can be far faster. The molecule is a precursor, a co-reactant or a possible by-product of a cycle that deposits a conductor, and may never have been made. Formulas show which atoms are joined, and no multiple bonds.", "method": {"program": "The DFT code, in Gaussian basis sets, with all electrons and scalar relativity (X2C), but for the values that are marked as in plane waves.", "search": "The learned potential OrbMol-v2 searched each species' shapes, conformers and spins. It also ranked the breaking of every bond outside a ring, and the usual eliminations, in which an atom or group moves through a ring of up to six to another that then leaves. It sought the saddles of up to six with low products. DFT followed the loss of each ligand from a metal, and what the potential found likeliest of the rest. Retro-ene steps, those that break two bonds of a ring, and most within one alkyl group weren't searched.", "structures": "The lowest few forms of each low spin, and the saddles, were relaxed in PBE0-D3(BJ), which also gave the harmonic vibrations. That used x2c-TZVPPall on C and H, and the energies' basis on other atoms.", "energies": "Single points on those structures, each with a search for lower electronic states, in x2c-TZVPPall (quadruple zeta from K on) with added diffuse functions, and with no counterpoise correction. Open shells are unrestricted, and so is a singlet where that lowers it. Each species has the spin that is lowest in ωB97M-V, which is the main method, and a saddle has the molecule's. ωB97M(2) is a double hybrid, which can fail badly for a partly filled d shell.", "CCSD(T)": "On restricted Hartree–Fock orbitals, in x2c-TZVPPall, plus MP2's change on going to x2c-QZVPPall with added diffuse functions. Hf to Hg instead have cc-pwCVTZ-PP and cc-pwCVQZ-PP, with core potentials. The valence is correlated, with any shells just under it. It isn't extrapolated to a complete basis.", "plane_waves": "Four functionals that are used on metals' surfaces are shown for comparison, and enter no rate. They are PAW single points on the same structures and spins, with 10 Å or more between periodic images, and cutoffs centred on 510 or 570 eV. RPBE has no dispersion, and optB88-vdW is close kin to rev-vdW-DF2, so their agreement shows little.", "thermal_terms": "An ideal gas of rigid rotors with unscaled harmonic vibrations, in one conformer. The entropy of modes under about 100 cm⁻¹ is damped by Grimme's formula. All the methods share these terms, and the spin–orbit shift.", "charges_and_bond_orders": "Intrinsic charges come from the DFT code's own form of intrinsic atomic orbitals, and bond orders are Wiberg–Mayer indices in similar orbitals.", "rates": "A channel with a saddle has transition-state theory's rate, with no tunnelling. One without is a rough ceiling, as no path was calculated: the equilibrium constant, times the rate at which its products would rejoin at every collision of hard spheres 5 Å across. That ceiling and kT/h cap every channel. A barrier to rejoining, a change of spin or the need to line up can make the real rate lower by powers of ten. Each is then slowed to 100 Pa of N2 by Lindemann and Hinshelwood's formula, with strong collisions and harmonic states. They're forward rates alone, and an error of 10 kJ/mol changes one 8-fold at 300 °C. The shared entropies' error can be tenfold too, and isn't in the spread."}, "check_against_measurements": "On 30 measured transition metals' bond enthalpies (nearly all to F, Cl or methyl, and none of them to Zr or Hf), ωB97M-V is off by a mean of 18 kJ/mol (4.8%), and passes the marks that were set beforehand. On 19 measured enthalpies of splitting dimers (halides of Li, Na, K, Al, Ga, In, Sn and Fe, and Al2Me6), ωB97M-V is off by a mean of 5 kJ/mol (3.1%), and passes the marks that were set beforehand. Its cases on iron's chlorides hadn't all given a value. Those had too few cases like this molecule's fastest channel to check it. Against 5 measured rates of silanes' and aluminium alkyls' eliminations at high pressure, the rates were off by a mean factor of 18.1 in ωB97M-V, 19.8 in PBE0-D3(BJ) and 86.0 in r²SCAN-D4. As free-energy barriers, in ωB97M-V, 8 differences between them of over 0.2 eV (0.68 on average) were 29% off, and 100% had the right sign. So ωB97M-V missed our pass mark (tenfold, with differences under 50% off and 85% right in sign). No transition metal's rate was checked, nor the slowing at low pressure.", "searched": {"starts_of_the_molecule": 26, "channels_ranked_by_the_learned_potential": 2, "saddles_sought": 0, "saddles_that_it_found": 0}, "doubts": ["Some of these results are doubtful; see the notes after them."], "channels": [{"reaction": "MoI4 → MoI3 + I", "how": "a ligand leaves the metal", "products_less_the_molecule": {"enthalpy_at_298_K_kJ_per_mol": {"ωB97M-V": 191.0, "PBE0-D3(BJ)": 221.4, "r²SCAN-D4": 237.3, "ωB97M(2)": 232.5, "CCSD(T)": 218.2}, "agreement": "They agree on its sign, and span 46 kJ/mol, or 24% of ωB97M-V's.", "the_same_in_plane_waves": {"rev-vdW-DF2": 251.4, "r²SCAN+rVV10": 243.4, "optB88-vdW": 250.0, "RPBE": 208.4}, "spin–orbit_shift_within_those_kJ_per_mol (self-consistent two-component PBE0's)": -31.1, "PBE0-D3(BJ)_entropy_at_298_K_and_1_bar_J_per_mol_K": 145}, "ceiling_on_the_forward_rate_at_300_°C": {"log10_per_s_in_100_Pa_of_N2": {"ωB97M-V": -2.7, "PBE0-D3(BJ)": -5.0, "r²SCAN-D4": -6.2, "ωB97M(2)": -5.9, "CCSD(T)": -4.8}, "in_ωB97M-V": {"at_high_pressure": {"log10_per_s": 0.0, "Arrhenius_energy_kJ_per_mol": 192, "log10_of_the_prefactor_per_s": 17.5}, "log10_of_the_share_of_10_Pa_of_this_reactant_that_this_step_alone_would_split_at_equilibrium": -2.8}}}], "oligomers": {"Mo2I8 → 2 MoI4": {"enthalpy_at_298_K_kJ_per_mol": {"ωB97M-V": 50.6, "PBE0-D3(BJ)": 59.2, "r²SCAN-D4": 23.9, "ωB97M(2)": 62.7}, "agreement": "They agree on its sign, and span 39 kJ/mol, or 77% of ωB97M-V's.", "the_same_in_plane_waves": {"rev-vdW-DF2": 34.5, "r²SCAN+rVV10": 35.3, "optB88-vdW": 36.7, "RPBE": -27.7}, "spin–orbit_shift_within_those_kJ_per_mol (self-consistent two-component PBE0's)": 5.4, "PBE0-D3(BJ)_entropy_at_298_K_and_1_bar_J_per_mol_K": 173}, "log10_of_the_share_of_formula_units_that_are_single_in_10_Pa": {"100 °C": {"ωB97M-V": 0.0, "PBE0-D3(BJ)": 0.0, "r²SCAN-D4": 0.0, "ωB97M(2)": 0.0}, "200 °C": {"ωB97M-V": 0.0, "PBE0-D3(BJ)": 0.0, "r²SCAN-D4": 0.0, "ωB97M(2)": 0.0}, "300 °C": {"ωB97M-V": 0.0, "PBE0-D3(BJ)": 0.0, "r²SCAN-D4": 0.0, "ωB97M(2)": 0.0}, "400 °C": {"ωB97M-V": 0.0, "PBE0-D3(BJ)": 0.0, "r²SCAN-D4": 0.0, "ωB97M(2)": 0.0}}}, "these_channels_together": {"conditions": "10 Pa of the vapour in 100 Pa of N2. In ωB97M-V at 300 °C the fastest is MoI4 → MoI3 + I, which has only a ceiling. Each channel is weighted by the share of the formula units that are in its reactant.", "fastest_of_them_at_300_°C": "the same in every method", "log10_of_the_ceiling_on_the_forward_rate_per_s": {"100 °C": {"ωB97M-V": -10.8, "PBE0-D3(BJ)": -14.6, "r²SCAN-D4": -16.6, "ωB97M(2)": -16.0, "CCSD(T)": -14.2}, "200 °C": {"ωB97M-V": -5.8, "PBE0-D3(BJ)": -8.7, "r²SCAN-D4": -10.2, "ωB97M(2)": -9.8, "CCSD(T)": -8.4}, "300 °C": {"ωB97M-V": -2.7, "PBE0-D3(BJ)": -5.0, "r²SCAN-D4": -6.2, "ωB97M(2)": -5.9, "CCSD(T)": -4.8}, "400 °C": {"ωB97M-V": -0.6, "PBE0-D3(BJ)": -2.5, "r²SCAN-D4": -3.5, "ωB97M(2)": -3.2, "CCSD(T)": -2.3}}, "spread_across_methods_in_powers_of_ten": {"100 °C": 5.8, "200 °C": 4.4, "300 °C": 3.5, "400 °C": 2.9}, "°C_at_which_the_ceiling_on_the_forward_rate_reaches_0.01_per_s": {"ωB97M-V": 330, "PBE0-D3(BJ)": 425, "r²SCAN-D4": 475, "ωB97M(2)": 460, "CCSD(T)": 415}, "°C_at_which_MoI4 → MoI3 + I_alone_would_split_1%_of_10_Pa_of_its_reactant_at_equilibrium": {"ωB97M-V": 355, "PBE0-D3(BJ)": 455, "r²SCAN-D4": 505, "ωB97M(2)": 490, "CCSD(T)": 445}}, "species": [{"species": "MoI4", "spin_in_ωB97M-V": "triplet", "spins_relaxed_in_DFT": ["singlet", "triplet"], "other_low_spins'_electronic_energies_over_it_kJ_per_mol": {"broken-symmetry singlet": {"ωB97M-V": 30.4, "PBE0-D3(BJ)": 32.7, "r²SCAN-D4": 37.2, "ωB97M(2)": 27.2}}, "in_PBE0-D3(BJ)": {"ligands": [{"ligand": "I", "count": 4, "distances_Å": {"Mo–I": [2.566]}, "summed_bond_order": 1.1, "intrinsic_charge_e": -0.17}], "centre's_charge_e": {"intrinsic": 0.68, "Bader": 1.24}, "dipole_moment_D": 0.0, "highest_filled_level_eV": -6.75, "orbital_gap_eV": 3.1, "zero_point_energy_kJ_per_mol": 7.2, "entropy_at_298_K_J_per_mol_K": 429, "atoms_Å": "Mo 0.000 0.000 0.000; I 2.531 0.272 -0.324; I -0.453 -1.237 2.202; I -0.971 -1.350 -1.955; I -1.105 2.315 0.073"}}, {"species": "Mo2I8", "spin_in_ωB97M-V": "quintet", "spins_relaxed_in_DFT": ["singlet", "quintet"], "other_low_spins'_electronic_energies_over_it_kJ_per_mol": {"broken-symmetry singlet": {"ωB97M-V": 1.0, "PBE0-D3(BJ)": 1.1, "r²SCAN-D4": 1.4, "ωB97M(2)": 0.7}}, "in_PBE0-D3(BJ)": {"ligands": [{"ligand": "I", "count": 3, "distances_Å": {"Mo–I": [2.58]}, "summed_bond_order": 1.1, "intrinsic_charge_e": -0.14}, {"ligand": "I", "count": 2, "distances_Å": {"Mo–I": [2.62]}, "summed_bond_order": 0.98, "intrinsic_charge_e": -0.24}, {"ligand": "I, bridging", "count": 2, "distances_Å": {"Mo–I": [2.66, 2.917]}, "summed_bond_order": 1.16, "intrinsic_charge_e": -0.09}, {"ligand": "I", "count": 1, "distances_Å": {"Mo–I": [2.592]}, "summed_bond_order": 1.06, "intrinsic_charge_e": -0.17}], "distances_from_the_first_centre_to_the_others_Å": [4.147], "first_centre's_charge_e": {"intrinsic": 0.64, "Bader": 1.24}, "atoms_Å": "Mo 0.000 0.000 0.000; I -2.346 0.656 0.852; I -0.668 -2.294 -1.075; I 0.733 0.963 -2.368; I 1.635 -0.947 1.774; Mo 0.842 3.757 -1.539; I -1.487 4.068 -2.606; I 1.050 6.148 -0.488; I 0.929 2.626 0.867; I 2.866 3.951 -3.145"}}, {"species": "MoI3", "spin_in_ωB97M-V": "quartet", "spins_relaxed_in_DFT": ["doublet", "quartet"], "other_low_spins'_electronic_energies_over_it_kJ_per_mol": {"broken-symmetry doublet": {"ωB97M-V": 65.8, "PBE0-D3(BJ)": 65.4, "r²SCAN-D4": 53.1, "ωB97M(2)": 66.7}}, "in_PBE0-D3(BJ)": {"ligands": [{"ligand": "I", "count": 3, "distances_Å": {"Mo–I": [2.579]}, "summed_bond_order": 1.04, "intrinsic_charge_e": -0.23}], "centre's_charge_e": {"intrinsic": 0.7, "Bader": 1.13}, "atoms_Å": "Mo 0.000 0.000 0.000; I 0.542 1.196 2.220; I -2.348 0.221 -1.044; I 1.805 -1.418 -1.177"}}, {"species": "I", "spin_in_ωB97M-V": "doublet"}], "relaxed_again_in_plane_waves": {"method": "From the same search, relaxed in rev-vdW-DF2 with the spin held, and with vibrations by finite differences. Its entropy is harmonic, at 1 bar, with softer modes raised to 50 cm⁻¹.", "species": [{"species": "MoI4", "in_rev-vdW-DF2": {"spin": "triplet", "entropy_at_298_K_J_per_mol_K": 454, "wavenumbers_cm⁻¹_(imaginary_as_negative)": "43 43 50 50 50 164 257 257 258"}, "other_low_spins'_electronic_energies_over_it_kJ_per_mol": {"singlet": {"rev-vdW-DF2": 25.0, "r²SCAN+rVV10": 37.4, "optB88-vdW": 25.3, "RPBE": 27.8}}, "the_singlet_was_relaxed_as_a_closed_shell_and_its_energy_has_opposed_spins_in": ["rev-vdW-DF2", "r²SCAN+rVV10", "optB88-vdW", "RPBE"]}, {"species": "Mo2I8", "in_rev-vdW-DF2": {"spin": "singlet", "entropy_at_298_K_J_per_mol_K": 710, "wavenumbers_cm⁻¹_(imaginary_as_negative)": "22 24 29 37 47 50 61 64 71 80 82 82 86 95 98 101 143 156 193 207 219 234 241 245"}, "other_low_spins'_electronic_energies_over_it_kJ_per_mol": {"quintet": {"rev-vdW-DF2": 18.7, "r²SCAN+rVV10": -10.5, "optB88-vdW": 13.7, "RPBE": -20.4}}}]}, "notes_on_the_results": {"doubts": ["ωB97M-V's energy of MoI4 → MoI3 + I is 27 kJ/mol below CCSD(T)'s 251 (both electronic), so the main value is unsure.", "In ωB97M-V the broken-symmetry singlet of Mo2I8 is only 1 kJ/mol higher, which is too little to be sure of its spin."]}, "run_times": ["search over shapes, conformers and spins, with the learned potential OrbMol-v2, 3 runs (4 to 10 atoms): 13 to 56 s each on 4 vCPUs (AMD EPYC).", "rev-vdW-DF2 relaxations and vibrations in plane waves, in the DFT code (5 atoms): 2,966 s on 8 vCPUs (AMD EPYC).", "single points in four functionals in plane waves, in the DFT code, 6 runs (1 to 5 atoms): 74 to 589 s each on 8 vCPUs (AMD EPYC, Intel Xeon).", "rev-vdW-DF2 relaxations and vibrations in plane waves, in the DFT code (10 atoms): 5,734 s on 16 vCPUs (AMD EPYC).", "single points in four functionals in plane waves, in the DFT code, 3 runs (10 atoms): 83 to 151 s each on 16 vCPUs (AMD EPYC).", "PBE0-D3(BJ) relaxations and vibrations, in the DFT code (5 atoms): 6,052 s on 8 vCPUs (AMD EPYC).", "single points in four functionals, with PBE0's charges and bond orders, in the DFT code, 2 runs (5 atoms): 233 to 394 s each on 8 vCPUs (AMD EPYC).", "survey of the ways to fall apart, with the learned potential OrbMol-v2 (5 atoms): 19 s on 4 vCPUs (AMD EPYC).", "PBE0 single points without and with spin–orbit coupling, in the DFT code, 3 runs (1 to 5 atoms): 5 to 253 s each on 4 vCPUs (AMD EPYC).", "CCSD(T) in a triple-zeta basis, and MP2 in a quadruple-zeta one, in the DFT code, in which at least one calculation stopped for want of memory (5 atoms): 642 s on 16 vCPUs (AMD EPYC).", "CCSD(T) in a triple-zeta basis, and MP2 in a quadruple-zeta one, in the DFT code (5 atoms): 1,293 s on 32 vCPUs (AMD EPYC).", "PBE0-D3(BJ) relaxations and vibrations, in the DFT code (10 atoms): 640 s on one H200.", "single points in four functionals, with PBE0's charges and bond orders, in the DFT code, 2 runs (10 atoms): 689 to 1,006 s each on 16 vCPUs (AMD EPYC).", "PBE0 single points without and with spin–orbit coupling, in the DFT code (10 atoms): 285 s on 16 vCPUs (AMD EPYC).", "PBE0-D3(BJ) relaxations and vibrations, in the DFT code, 2 runs (1 to 4 atoms): 8 to 7,882 s each on 4 vCPUs (AMD EPYC).", "single points in four functionals, with PBE0's charges and bond orders, in the DFT code, 3 runs (1 to 4 atoms): 8 to 668 s each on 4 vCPUs (AMD EPYC).", "CCSD(T) in a triple-zeta basis, and MP2 in a quadruple-zeta one, in the DFT code (4 atoms): 442 s on 16 vCPUs (AMD EPYC).", "CCSD(T) in a triple-zeta basis, and MP2 in a quadruple-zeta one, in the DFT code (1 atoms): 5 s on 4 vCPUs (AMD EPYC)."]}